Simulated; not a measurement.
{"formula": "La8As3PS4", "space_group": "R-3m", "property": "optical response and colour of a metal", "method": {"name": "r²SCAN+rVV10", "program": "dft", "known_error": "In our tests on 21 metals, its reflectance near 633 nm missed the measured one by 4 percentage points in the median, but by 19 to 28 in copper, TiN and AuAl₂, and in an earlier test by 38 in VN."}, "notes": ["The spectrum is that of independent particles, without local fields or spin–orbit coupling. The free electrons' damping isn't calculated, but taken as 0.1 eV. The transitions between bands are smeared by 0.1 eV, and their lifetimes, which would smooth peaks and dips, are left out.", "A reflectance is a flat surface's at normal incidence, and the colour is that of its mirror reflection in daylight. They and ε are means over polarisations. The film is free-standing and has that mean ε, and the sunlight is AM1.5G. The sphere is far smaller than the wavelength, and a value for a range is a mean over photon energy.", "r²SCAN+rVV10 misplaces the f levels of La, so the transitions from or to them are unreliable.", "The lowest plasmon is taken as the first energy at which ε₁ rises through zero with an ε₂ under 2, or under 5 if that zero is sharp. The strongest peak of energy loss can lie far higher."], "values": {"unscreened_plasma_energy_of_free_electrons_eV": 4.02, "least_unscreened_plasma_energy_over_polarisations_eV": 3.91, "polarisation_of_plasmon_and_onset": "none, as they are those of the mean ε", "lowest_plasmon_eV": 1.52, "interband_onset_eV": null, "width_of_clear_window_above_plasmon_eV": 0.46, "reflectance_percent": {"450 nm": 28, "550 nm": 25, "633 nm": 16, "650 nm": 14}, "permittivity_at_633_nm": {"ε1": 5.2, "ε2": 1.1}, "interband_ε2": {"0.5 eV": 3.9, "0.75 eV": 1.2, "1 eV": 0.53, "1.25 eV": 0.32, "1.5 eV": 0.28, "2 eV": 1.1, "3 eV": 5.4, "5 eV": 6.9}, "colour_CIELAB": {"L*": 55, "a*": -9, "b*": -8, "C*": 12}, "sunlight_absorbed_by_an_opaque_piece_percent": 56, "daylight_through_a_10_nm_film_percent": 68, "width_of_hyperbolic_range_eV": 0.0, "absorption_of_a_small_sphere_in_water_um2_per_um3": {"400 to 700 nm": 9.4, "700 to 1350 nm": 24}, "mean_interband_ε2_from_800_to_2500_nm": 0.9}, "structure": {"cell": {"a": 8.518, "c": 20.717}, "sites": [["La", "6c", 0, 0, 0.2507], ["La", "18h", 0.1649, 0.8351, 0.5832], ["As", "9d", 0.5, 0, 0.5], ["P", "3b", 0, 0, 0.5], ["S", "3a", 0, 0, 0], ["S", "9e", 0.5, 0, 0]], "relaxed_in": "r²SCAN+rVV10", "starting_structure": "a calculated one from the Alexandria database"}, "ground_state": {"method": "r²SCAN+rVV10", "program": "dft", "energy_above_hull_meV_per_atom": 4, "magnetic_order": "none"}, "notes_on_the_results": {"notes": ["The free electrons' plasma energy is 4.02 eV (3.9 across c and 4.2 along c). With the transitions between bands, the lowest plasmon lies at 1.52 eV, where the mean ε₁ rises through zero and ε₂, with the free electrons' part, is 0.74. By axis, the lowest plasmons are: 1.52 eV across c and 1.53 eV along c.", "Up to 8 eV, the mean ε₂ of the transitions between bands has local peaks of 6.2 at 2.8 eV and 8.2 at 7.2 eV. It is already over 1 at 0.3 eV, the lowest energy that is looked at, so no onset is given. But it falls under 1 higher up. Counting only energies below 5 eV, it stays there longest from 0.80 eV, and that stretch ends at 1.99 eV. It stays under 1 from the plasmon up to 1.99 eV, which is a clear window of 0.46 eV.", "At 633 nm, depending on the polarisation, it reflects 17% across c and 14% along c, a contrast of 2 points by the unrounded values.", "Between 0.5 and 5 eV, a small sphere of it in water absorbs with its most prominent peak at 1.31 eV, where its cross-section for each volume is 138 μm² per μm³ and ε is −3.6 + 0.92i. The sphere's plasmon needs ε₁ near −3.5 and a small ε₂.", "From 6.99 eV to 7.25 eV, ε₁ is negative for one polarisation and positive for another. But to count as hyperbolic it has to be larger in size than ε₂ in both, and no such range is 0.05 eV wide. Within that stretch it comes nearest at 7.16 eV, where ε is −1.0 + 8.2i across c and 1.0 + 8.3i along c."]}, "run_times": {"this_property": ["r²SCAN+rVV10 single point with independent-particle optics (16 atoms, 5×5×5 k-mesh, 297 bands, k·p interpolation between the k-points): 66 s on 16 vCPUs (AMD EPYC)."]}}